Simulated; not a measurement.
{"formula": "Ba3InRu2O9", "space_group": "P-3m1", "property": "band gap", "method": {"name": "HSE06, without phonons or spin–orbit coupling", "program": "dft", "known_error": "In our tests HSE06 left no gap in two magnets that are measured to have one of about 1 eV or more."}, "notes": ["The calculation keeps the crystal's symmetry, so it could miss a gap that needs orbitals or charges to order, or atoms to pair.", "Spin–orbit coupling, which is left out, can open a gap in a partly filled 4d or 5d shell.", "The remaining notes are on the crystal's structure and ground state.", "Without a U, r²SCAN can turn an insulating oxide or halide with moments into a metal.", "r²SCAN can give a metal moments that are too large, or that the real one lacks, and can choose the wrong order."], "caution": "The crystal's structure or ground state is in some doubt; see the notes after the results.", "values": {"band_gap_eV": 0.0}, "structure": {"cell": {"a": 5.76, "c": 7.071}, "sites": [["Ba", "1a", 0, 0, 0], ["Ba", "2d", "1/3", "2/3", 0.3323], ["In", "1b", 0, 0, 0.5], ["Ru", "2d", "1/3", "2/3", 0.8371], ["O", "3e", 0.5, 0, 0], ["O", "6i", 0.1737, 0.8263, 0.6772]], "relaxed_in": "r²SCAN", "starting_structure": "a calculated one from the Alexandria database"}, "ground_state": {"method": "r²SCAN", "program": "dft", "energy_above_hull_meV_per_atom": 18, "band_gap_eV": 0.0, "magnetic_order": "antiferromagnetic"}, "notes_on_the_results": {"notes": ["The bands touch, cross or nearly do, so any gap is under 0.05 eV.", "The band edges aren't followed once the gap has closed, so how far the bands overlap or have crossed is unknown.", "The remaining notes are on the crystal's structure and ground state.", "The crystal lies 18 meV per atom above another structure of this formula, a measured one (COD 1528017) in space group P6_3/mmc.", "The ground state leaves out spin–orbit coupling, which is strong on Ru, and can change or remove the moments, and with them the order and any gap."]}, "run_times": {"this_property": ["HSE06 single point with band energies (30 atoms, 50 k-points, bands at 5 k-points, spin-polarised): 2.4 min on 32 vCPUs (Intel Xeon).", "PBEsol+U single point, 6 runs (30 atoms, 9 k-points, spin-polarised): 16 to 44 s each on 4 vCPUs (Intel Xeon), summing to 3.5 min.", "PBEsol+U search for the lowest filling of the orbitals (30 atoms, 9 k-points, spin-polarised, light settings): 51 s on 4 vCPUs (Intel Xeon).", "HSE06 single point with band energies (30 atoms, 50 k-points, bands at 5 k-points, spin-polarised): 11 min on 32 vCPUs (Intel Xeon).", "Together these used 7.3 vCPU-hours."]}}